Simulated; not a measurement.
{"formula": "Cs2Th(SH)2S2", "space_group": "P-1", "property": "spin–orbit splittings at the band edges", "method": {"name": "r²SCAN with spin–orbit coupling", "program": "dft", "known_error": "In our tests on 11 semiconductors with no atom heavier than tellurium, r²SCAN's split-off energies were typically 5% under the measured ones (in Carrier and Wei, arXiv:cond-mat/0403409), while its gaps are usually too narrow, and its spin splittings have had only one test against measurement (Sakano et al., arXiv:1205.3005)."}, "notes": ["The bands, and so the gap, were made self-consistent with spin–orbit coupling, with no atom moved.", "The crystal has an inversion, which with time reversal keeps every level twofold, so no band's spins are split.", "Coordinates of k are in the reciprocal axes of the conventional cell.", "The remaining notes are on the crystal's structure and ground state.", "The gap in r²SCAN+rVV10 is typically 20 to 30% too narrow, by our tests."], "structure": {"cell": {"a": 4.118, "b": 7.56, "c": 9.081, "alpha": 112.73, "beta": 102.71, "gamma": 91.06}, "sites": [["Cs", "2i", 0.1449, 0.6307, 0.2798], ["Th", "1a", 0, 0, 0], ["H", "2i", 0.1453, 0.8905, 0.6543], ["S", "2i", 0.174, 0.167, 0.3554], ["S", "2i", 0.4963, 0.757, -0.0006]], "relaxed_in": "r²SCAN+rVV10", "starting_structure": "a calculated one from the Alexandria database"}, "values": {"r²SCAN_gap_without_the_coupling_eV": 3.04, "r²SCAN_gap_with_the_coupling_eV": 3.02, "valence_top_at": "near k = (0.25, 0, −0.08)", "conduction_bottom_at": "zone-boundary point k = (0, 0, 0.5)", "valence_spin_splitting_meV": 0, "valence_spin_splitting_coefficient_α_eV_Å": 0, "conduction_spin_splitting_meV": 0, "conduction_spin_splitting_coefficient_α_eV_Å": 0}, "ground_state": {"method": "r²SCAN+rVV10", "program": "dft", "energy_above_hull_meV_per_atom": 32, "magnetic_order": "none"}, "notes_on_the_results": {"notes": ["Without the coupling, neither edge is a threefold level that lies clear of the other bands, so no split-off energy is given."]}, "run_times": {"this_property": ["r²SCAN single point (9 atoms, 48 k-points): 7 s on 4 vCPUs (Intel Xeon).", "r²SCAN single point (9 atoms, 160 k-points): 11 s on 16 vCPUs (Intel Xeon).", "r²SCAN single point with band energies (9 atoms, 48 k-points, bands at 175 k-points): 7 s on 16 vCPUs (Intel Xeon).", "r²SCAN single point with band energies, 2 runs (9 atoms, 48 k-points): 10 s (bands at 30 k-points) and 19 s (bands at 38 k-points) on 4 vCPUs (Intel Xeon).", "r²SCAN+SOC single point with band energies (9 atoms, 48 k-points, with a search for the band edges over many further k-points): 19 s on 16 vCPUs (Intel Xeon).", "Together these used 12 vCPU-minutes."]}}